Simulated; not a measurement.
{"formula": "MoRh5In4", "space_group": "P4/mmm", "property": "plasma frequency and Fermi velocity", "method": {"name": "r²SCAN", "program": "The DFT code and BoltzTraP2 26.3.1", "known_error": "In our tests on 28 metals, its plasma frequencies missed the measured ones by 13% in the median and were mostly too high, most of all in the magnets Fe and FeSn, at 1.7 and 2.6 times the measured."}, "notes": ["BoltzTraP2 interpolated the bands from 364 irreducible k-points. The sums over the Fermi surface are at 300 K, without spin–orbit coupling. The plasma frequency is Drude's, unscreened. All electrons are taken to have one mean free path λ, which isn't calculated. Correlations that make electrons heavier are left out."], "structure": {"cell": {"a": 2.998, "c": 17.859}, "sites": [["Mo", "1a", 0, 0, 0], ["Rh", "1d", 0.5, 0.5, 0.5], ["Rh", "2h", 0.5, 0.5, 0.0964], ["Rh", "2h", 0.5, 0.5, 0.3003], ["In", "2g", 0, 0, 0.2], ["In", "2g", 0, 0, 0.4002]], "relaxed_in": "r²SCAN", "starting_structure": "a calculated one from the Alexandria database"}, "values": {"plasma_frequency_eV": 4.75, "rms_fermi_velocity_1e5_m_per_s": 5.57, "resistivity_times_mean_free_path_1e-16_ohm_m2": 13.4, "lowest_plasma_frequency_eV": 4.69, "highest_plasma_frequency_eV": 4.87, "resistivity_times_mean_free_path_along_best_axis_1e-16_ohm_m2": 13.1, "resistivity_times_mean_free_path_along_worst_axis_1e-16_ohm_m2": 13.6}, "ground_state": {"method": "r²SCAN", "program": "dft", "energy_above_hull_meV_per_atom": 66, "magnetic_order": "none"}, "notes_on_the_results": {"notes": ["The plasma frequency is 4.69 eV in the ab plane and 4.87 along c, with a root mean square of 4.75. On their own k-mesh, these sums have 0.45 states per eV and atom at the Fermi level.", "The resistivity times λ is 13.6 × 10⁻¹⁶ Ω m² in the ab plane and 13.1 along c, with a harmonic mean of 13.4."]}, "run_times": {"this_property": ["r²SCAN single point with band energies (10 atoms, 324 k-points, bands at 63 k-points): 25 s on 4 vCPUs (Intel Xeon).", "r²SCAN single point with band energies, 4 runs (10 atoms, 324 k-points): from 5 s (bands at 155 k-points) to 24 s (bands at 364 k-points) on 16 vCPUs, summing to 62 s.", "BoltzTraP2, band interpolation and Boltzmann transport, 3 runs (10 atoms): from 5 s (12 bands, 63 irreducible k-points) to 11 s (13 bands, 364 irreducible k-points) on 4 vCPUs (AMD EPYC), summing to 24 s.", "Together these used 20 vCPU-minutes."]}}